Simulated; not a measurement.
{"formula": "RuTe2", "space_group": "Pa-3", "property": "point defect", "of": {"defect": "O on Te's site"}, "method": {"name": "r²SCAN supercell at one k-point, searched from several starting structures in PBEsol, corrected for its size, and set against HSE06's band edges", "program": "VASP 6.6.1, with our DFT code for the band edges and the permittivity, and pydefect 0.10.1 for the correction"}, "notes": ["Charges from +4 to −2 were calculated, in a supercell of 48 atoms whose images lie 11.2 Å apart. There, at one mean-value k-point, away from Γ, VASP relaxed 24 defect structures with PBEsol, and then, with r²SCAN, the best at each charge that the defect held. A relaxation stops, often at its first step in the second functional, once it is predicted to gain under 4 meV more in the first or 8 meV in the second, and that gain is counted. One that runs out of steps may have up to 50 meV left. The size correction (after Kumagai and Oba) uses a static permittivity of 23, from our DFT code's perturbation theory with r²SCAN. That functional gives this crystal a direct gap of only 0.51 eV, so the permittivity is a rough one, from a coarse k-mesh that avoids the points of high symmetry.", "O₂ is taken as no richer than at 1000 K and 1 bar, and all else is at 0 K.", "The remaining notes are on the crystal's structure and ground state.", "A real form can lie above another if it is made at high pressure or temperature. DFT can also misrank two forms, as r²SCAN puts rutile above anatase, and hcp Co above bcc."], "caution": "Some of these results are doubtful; see the notes after them.", "values": {"host_band_gap_eV": 0.74, "stable_charges": [4, 3, 2, 0], "further_charges_may_be_stable": true, "transition_levels": [{"charges": "+4/+3", "above_valence_band_eV": 0.14, "below_conduction_band_eV": 0.6}, {"charges": "+3/+2", "above_valence_band_eV": 0.26, "below_conduction_band_eV": 0.48}, {"charges": "+2/0", "above_valence_band_eV": 0.31, "below_conduction_band_eV": 0.43}], "formation_energy_with_fermi_level_at_valence_band_top_eV": {"+4": 1.48, "+3": 1.62, "+2": 1.88, "+1": 2.24, "0": 2.5}, "formation_energy_with_fermi_level_in_mid_gap_eV": 2.5, "growth_for_these_energies": {"favours_the_defect": "most", "chemical_potentials_from_elements_at_0_K_eV": {"O": -1.46, "Te": -0.25}, "in_equilibrium_with": ["solid RuO₂ from the Materials Project"]}, "unpaired_electrons": {"+4": 0, "+3": 1, "+2": 2, "0": 0}, "capture_of_a_carrier": {"charge_before": 2, "captures": "electron", "zero_phonon_line_eV": 0.38, "relaxation_energy_eV": 0.21, "mean_phonon_energy_meV": 27, "huang_rhys_factor": 7.6, "classical_barrier_to_nonradiative_capture_eV": 0.04, "emission_peak_if_radiative_eV": null, "emission_width_at_300_K_eV": null}}, "structure": {"cell": {"a": 6.442}, "sites": [["Ru", "4a", 0, 0, 0], ["Te", "8c", 0.3734, 0.3734, 0.3734]], "relaxed_in": "r²SCAN", "starting_structure": "a measured one from the Crystallography Open Database"}, "ground_state": {"method": "r²SCAN", "program": "our DFT code", "energy_above_hull_meV_per_atom": 11, "magnetic_order": "none"}, "notes_on_the_results": {"notes": ["Aligned by the mean electrostatic potential, HSE06's valence-band top lies 0.37 eV below r²SCAN's, and its conduction-band bottom 0.07 eV above r²SCAN's, whose gap is 0.30 eV with the supercell's settings. These values leave out spin–orbit coupling, which narrows the ground state's gap by 0.02 eV. Unless it is said below, a deep level stays put while those edges move, so its depth changes by that edge's shift.", "The level (+2/0) takes more than one electron at once, but there the charge +1 lies 0.05 eV higher, so near that a negative U isn't shown.", "At a charge of 0, it has 1 Te at 2.01 Å and 3 Ru at 2.77 to 2.86 Å, where Te had 3 Ru at 2.67 Å and 1 Te at 2.82 Å, and lies 0.5 Å off the site. At a charge of +2, with two unpaired electrons and 59% of the atoms' spin on one Ru, it has 1 Ru at 1.86 Å and 1 Te at 2.64 Å, where Te had 3 Ru at 2.67 Å and 1 Te at 2.82 Å (of which 2 Ru are now 2.92 to 3.46 Å away), and lies 0.8 Å off the site. At a charge of +3, with one unpaired electron and 68% of the atoms' spin on two Ru and one O, it has 2 Ru at 1.94 Å, where Te had 3 Ru at 2.67 Å and 1 Te at 2.82 Å (of which 1 Ru is now 3.62 Å away and 1 Te is now 3.19 Å away), and lies 0.9 Å off the site. At a charge of +4, it has 2 Ru at 1.90 Å, where Te had 3 Ru at 2.67 Å and 1 Te at 2.82 Å (of which 1 Ru is now 3.63 Å away and 1 Te is now 3.33 Å away), and lies 0.9 Å off the site.", "At a charge of +2 the defect can capture an electron from the conduction-band bottom, which frees 0.38 eV. The atoms then move, by 2.9 amu^½ Å in mass-weighted distance, and give 0.21 eV to phonons, so the emission peaks at 0.17 eV. By the forces that set off that motion, the phonons' mean energy is 27 meV, and so the Huang–Rhys factor is 7.6. That makes the band 0.18 eV wide at half its height in the cold, and 0.26 eV at 300 K. The two states' parabolas cross 0.04 eV up, which is the classical barrier to capture without light. Any error in HSE06's gap passes into these energies. This capture is at the level (+2/+1), 0.36 eV above the valence-band top and 0.38 eV below the conduction-band bottom. That isn't among the levels above, since the state at a charge of +1 misses being stable by 0.05 eV where it comes nearest. In that state, with one unpaired electron and 68% of the atoms' spin on one Ru, it has 1 Ru at 2.01 Å and 1 Te at 2.25 Å, where Te had 3 Ru at 2.67 Å and 1 Te at 2.82 Å (of which 2 Ru are now 2.96 to 3.35 Å away), and lies 0.7 Å off the site. Stiff modes rule the phonons' mean energy, so the Huang–Rhys factor is a lower bound. By these energies so much of what the capture frees goes to phonons that it would hardly give light, so its peak and width are only for information. In our tests in GaN, this method's emission peaks were 0.15 to 0.9 eV too low.", "That near the valence-band top, and at so high a charge, (+4/+3) and (+3/+2) may not lie in the gap at all, given the error of the correction for the cell's size.", "The level (+4/+3) lies inside r²SCAN's own valence band, and would leave the gap if it moved with that edge to HSE06's. The level (+3/+2) lies inside r²SCAN's own valence band, and would leave the gap if it moved with that edge to HSE06's. The level (+2/0) lies inside r²SCAN's own valence band, and would leave the gap if it moved with that edge to HSE06's. The charge +3 is stable by only 0.06 eV, which is within this method's error, so it may not be stable at all. Each charge's spin was chosen at a k-point that splits degenerate levels, and in PBEsol unless another came close there, so a higher one may be the true one. An electron that might trap itself beside it wasn't sought. Only the nearest neighbours are listed, so longer bonds may be left out.", "The remaining notes are on the crystal's structure and ground state.", "The crystal lies 11 meV per atom above another structure of this formula, a measured one (COD 1528256) in space group Pnnm.", "In r²SCAN, a gap as narrow as this crystal's is often half the real one, or less."], "on_the_method": {"known_error": "This sort of defect wasn't checked systematically, but donors' levels deeper than 0.1 eV were 0.4 eV from measured ones on average, and anion vacancies' 0.6 eV; formation energies were 0.5 eV off for Schottky and Frenkel pairs, nearly all in halides, and a like calculation of neutral oxygen vacancies was 0.8 eV off."}}, "run_times": {"this_property": ["Our DFT code, r²SCAN single point (12 atoms, 32 k-points): 6 s on 4 vCPUs (AMD EPYC).", "Our DFT code, HSE06 single point with band energies (12 atoms, 54 k-points, bands at 2 k-points): 60 s on 16 vCPUs (AMD EPYC).", "Our DFT code, HSE06 single point (12 atoms, 54 k-points): 33 s on 16 vCPUs (AMD EPYC).", "Our DFT code, r²SCAN single point with band energies (12 atoms, 5×5×5 k-mesh, bands at 4 k-points): 8 s on 4 vCPUs (AMD EPYC).", "Our DFT code, r²SCAN DFPT permittivity and Born charges with their ground state (12 atoms, 32 k-points): 7.3 min on 4 vCPUs (AMD EPYC).", "Our DFT code, r²SCAN DFPT Γ-point phonons with their ground state (12 atoms, 32 k-points): 5.4 min on 16 vCPUs (AMD EPYC).", "pydefect, finite-size charge corrections, 27 runs: 2 to 3 s each on 4 vCPUs, summing to 60 s.", "Its runs, timed or not, include those on the perfect crystal, and any on an element, but not those behind its hull of competing phases."]}}